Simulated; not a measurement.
{"formula": "CeAm2N3", "space_group": "Immm", "property": "magnetic ground state among collinear orders", "method": {"name": "r²SCAN", "program": "dft", "known_error": "On compounds of Ce, Yb and the actinides in our tests, it told rightly whether a magnet has a net moment or is an antiferromagnet in 29 of 41, and gave moments to 30 of 43 that have no magnetic order."}, "notes": ["The moments are spins alone, and a site's is that within a sphere whose radius is about 0.4 of its atom's shortest bond.", "A label such as N1 counts that element's sites, in the structure's order.", "The values with spin–orbit coupling rest on a further run, with no atom moved and the spins started along c. All the others leave it out.", "The polarisation is averaged over about 0.1 eV.", "Nearly all the compounds of Am from which the hull is built are copies of like elements' compounds, so a missing competing phase is likelier than usual.", "r²SCAN leaves the 4f electron of trivalent Ce at the Fermi level, which can make an insulator a metal. A partly filled 4f shell has several states in r²SCAN, and a calculation can end in one that is up to 0.1 eV per atom above the lowest.", "A partly filled 5f shell has several states in r²SCAN, and a calculation can end in one that is up to 0.1 eV per atom above the lowest, with another gap and another ranking of the magnetic orders. In our tests, r²SCAN's volumes for metals with moments on americium ran from 4 to 15% too large. In our tests against measurement, r²SCAN bound trivalent americium too weakly, by about 0.8 eV for each Am atom, and tetravalent by 0.4. So it can make americium divalent where it really isn't.", "The moments on americium are the spins alone, without the orbital moment. In trivalent americium, the usual kind, the orbital moment cancels the spin, so americium may really have no moment.", "The fillings of the 5f orbitals in these states weren't compared, so some of the difference between them may not be a coupling of the spins.", "r²SCAN can give a metal moments that are too large, or that the real one lacks, and can choose the wrong order.", "The moment on Ce is the spin alone, without the orbital moment, which opposes the spin and is usually larger."], "caution": "Some of these results are doubtful; see the notes after them.", "values": {"magnetic_order": "ferromagnetic", "kind_of_order_is_decided_in_this_method": true, "net_moment_μB_per_formula_unit": 12.98, "magnetisation_T": 1.58, "site_moments_μB": {"Ce": 0.48, "Am": 5.69, "N1": -0.23, "N2": -0.23}, "spin_polarisation_at_fermi_level_percent": 94, "with_spin_orbit": {"sizes_of_spin_moments_μB": {"Ce": 0.49, "Am": 5.45, "N": 0.21}, "net_spin_moment_μB_per_formula_unit": 12.6}, "without_it_on_the_same_k_points": {"sizes_of_spin_moments_μB": {"Ce": 0.47, "Am": 5.68, "N": 0.23}, "net_spin_moment_μB_per_formula_unit": 12.96}, "list_of_orders": [{"order": "parallel spins", "energy_meV_per_magnetic_atom": 0}, {"order": "spins opposed in none of the Am–Am pairs at 3.55 Å, 1/3 at 3.57 Å, none at 5.03 Å and all at 5.05 Å (no moment on Ce)", "energy_meV_per_magnetic_atom": 24}, {"order": "spins opposed in half of the Am–Am pairs at 3.55 Å, none at 3.57 Å, all at 5.03 Å and none at 5.05 Å (0.1 μB on Ce)", "energy_meV_per_magnetic_atom": 69}, {"order": "spins opposed in all of the Am–Am pairs at 3.55 Å, none at 3.57 Å, none at 5.03 Å and none at 5.05 Å (0.2 μB on Ce)", "energy_meV_per_magnetic_atom": 124}, {"order": "spins opposed in half of the Am–Am pairs at 3.55 Å, 1/3 at 3.57 Å, all at 5.03 Å and all at 5.05 Å (0.1 μB on Ce)", "energy_meV_per_magnetic_atom": 127}]}, "structure": {"cell": {"a": 3.568, "b": 5.035, "c": 10.658}, "sites": [["Ce", "2a", 0, 0, 0], ["Am", "4i", 0, 0, 0.3321], ["N", "2d", 0.5, 0, 0.5], ["N", "4j", 0.5, 0, 0.1624]], "relaxed_in": "r²SCAN", "starting_structure": "a guess, made by putting other elements into another crystal's structure, with its cell estimated from like compounds, by learned potentials and a fit to DFT's volumes"}, "ground_state": {"method": "r²SCAN", "program": "dft", "energy_above_hull_meV_per_atom": 8}, "notes_on_the_results": {"notes": ["By their coarse meshes of k-points, the list's energies can be several meV off.", "The pairs of Am spins that N bridges at over 140° are Am–N–Am at 5.03 Å (177°) and 5.05 Å (180°).", "This is the lowest state found from 15 collinear starts. The list's distances and energies, per Am, are from rougher runs with fewer k-points, on the structure relaxed from parallel spins. With the two compared states relaxed and with the full k-points, the best other state lies 21 meV per Am higher. The list leaves out further states, from +134 up.", "It isn't a half-metal: the minority spin has a gap of 0.98 eV, but the Fermi level lies 0.11 eV above it. DFT can miss strong correlation in the 5f bands of americium, so the real states at the Fermi level may be quite different.", "Spin–orbit coupling takes the ground state's density of states at the Fermi level from 0.89 to 1.21 per eV per atom. So large a change may come from a sharp peak, and is then unreliable."]}}